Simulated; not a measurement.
{"formula": "Rb3Ti2Cl9", "space_group": "Cmc2_1", "property": "piezoelectric response", "method": {"name": "r²SCAN+U+rVV10 (U = 1.4 eV on Ti), from the Berry phases and stresses of strained cells, the Born charges and the vibrations at Γ, at 0 K", "program": "dft", "known_error": "In our tests of r²SCAN on three crystals like wurtzite, d₃₃ was 2 to 20% from the measured one, and a soft crystal's coefficients, or those whose electrons' and atoms' parts largely cancel, can be much further off; none of those tests was on a magnet."}, "notes": ["The remaining notes are on the crystal's structure and ground state.", "In our tests on five chlorides and bromides, the gap in r²SCAN with a U was up to 1.5 eV too narrow.", "r²SCAN+U+rVV10 can choose the wrong magnetic order, or give one to a crystal that really has none.", "A U can give moments to a compound with one d electron that really has none, as it does the metal SrVO₃, and VO₂, whose ions really pair.", "With a U, an order of the d orbitals can distort a crystal far more than it really does."], "caution": "Some of these results are doubtful; see the notes after them.", "values": {"largest_longitudinal_e_C_per_m2": null, "largest_longitudinal_d_pC_per_N": null, "largest_shear_d_pC_per_N": null, "size_of_hydrostatic_d_pC_per_N": null, "largest_longitudinal_g_mV_m_per_N": null, "largest_thickness_coupling_k2_percent": null, "largest_shear_thickness_coupling_k2_percent": null, "largest_clamped_film_e31f_C_per_m2": null, "largest_harvesting_figure_GPa": null, "e_C_per_m2": null, "d_pC_per_N": null}, "structure": {"cell": {"a": 6.972, "b": 12.233, "c": 17.652}, "sites": [["Rb", "4a", 0, 0.0071, 0], ["Rb", "4a", 0, 0.3246, 0.3247], ["Rb", "4a", 0, 0.3365, 0.6774], ["Ti", "4a", 0, 0.3373, 0.0951], ["Ti", "4a", 0, 0.3428, 0.9085], ["Cl", "4a", 0, 0.1707, 0.1634], ["Cl", "4a", 0, 0.1785, 0.838], ["Cl", "4a", 0, 0.4986, 0.0048], ["Cl", "8b", 0.2375, 0.2592, 0.0004], ["Cl", "8b", 0.245, 0.4253, 0.8386], ["Cl", "8b", 0.2481, 0.0867, 0.6632]], "relaxed_in": "r²SCAN+U+rVV10 (U = 1.4 eV on Ti)", "starting_structure": "a calculated one from the Materials Cloud three-dimensional crystals database, as copied in the data set Massive Atomic Diversity"}, "ground_state": {"method": "r²SCAN+U+rVV10", "program": "dft", "energy_above_hull_meV_per_atom": 0, "magnetic_order": "ferromagnetic", "kind_of_order_is_decided_in_this_method": false}, "notes_on_the_results": {"notes": ["No reliable coefficients were found. The lowest vibration at Γ has a frequency of 13i cm⁻¹, which is within its error of zero, so the calculation can't tell whether the crystal would distort. That vibration's kinetic energy is 46% Cl, 35% Rb and 19% Ti.", "The remaining notes are on the crystal's structure and ground state.", "The crystal's relaxation began in space group P6_3/mmc with 28 atoms in the primitive cell, and didn't keep that symmetry.", "The magnetic order is undecided, since the lowest states are too close to rank with confidence.", "The gap depends on the order: in r²SCAN+U+rVV10 and on the same k-points, another state, with opposed spins and no net moment, has a gap that is 0.05 eV wider."]}, "run_times": {"this_property": ["r²SCAN+U+rVV10 finite-difference Γ-point phonons with their ground state (28 atoms, 24 k-points, spin-polarised): 3.8 h on 16 vCPUs (Intel Xeon).", "r²SCAN+U+rVV10 single point with Berry-phase polarisation, 51 runs (28 atoms, 50 k-points, spin-polarised): 29 s to 4.1 min each on 16 vCPUs, summing to 97 min.", "HSE06 single point (28 atoms, 9 k-points, spin-polarised): 9.6 min on 16 vCPUs (Intel Xeon).", "HSE06 DFPT permittivity and Born charges with their ground state (28 atoms, 9 k-points, spin-polarised): 47 min on 32 vCPUs (Intel Xeon).", "Together these used 114 vCPU-hours."]}}